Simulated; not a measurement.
{"formula": "MnFe2O4", "space_group": "Fd-3m", "property": "a U for most anions' p and metals' d shells, and the gap", "method": {"name": "ACBN0, starting from the crystal as relaxed in r²SCAN+U (U = 1.7 eV on Mn and 2.5 eV on Fe)", "program": "Octopus 16.4; Quantum ESPRESSO 7.5", "run_in": "PBEsol+U by ACBN0", "as_run": ["Octopus calculated a U, less its J, for each shell below, from its own orbitals and occupations by ACBN0, self-consistently in PBEsol, starting from the ground state's magnetic order, without spin–orbit coupling and with no atom moved."], "by_quantity": ["band gap: PBEsol with ACBN0's U's"], "in_general": "ACBN0 gives most anions' p shells and most metals' filled or filling d shells a U, from their Hartree–Fock energy, self-consistently in PBEsol without spin–orbit coupling. Its orbitals aren't orthogonalised, which can change gaps by 1 eV. A magnet starts from its ground state's order, and its orbitals' states aren't searched. On 67 crystals, four magnetic, our tests missed measured gaps by 0.5 eV on average, and by up to 2.4. Octopus calculates the U's and the bands, and Quantum ESPRESSO checks the gap with the same U's. Our own scripts read the gaps from them.", "caveats": ["It is calculated as a normal spinel, with all the Mn on the tetrahedral sites. Real samples are partly inverted."]}, "notes": ["Octopus calculated a U, less its J, for each shell below, from its own orbitals and occupations by ACBN0, self-consistently in PBEsol, starting from the ground state's magnetic order, without spin–orbit coupling and with no atom moved.", "Hubbard U: Fe 3d 4.92, Mn 3d 2.84 and O 2p 5.48 eV. No other shell gets one. A state counts towards a U by its share on that shell, so the U is smaller, often by half, where the shell's band mixes with another.", "The band edges were sought on the k-mesh, and at the ground state's own edges and nearest valleys."], "structure": {"origin_choice": 2, "cell": {"a": 8.532}, "sites": [["Mn", "8a", 0.125, 0.125, 0.125], ["Fe", "16d", 0.5, 0.5, 0.5], ["O", "32e", 0.2613, 0.2613, 0.2613]], "relaxed_in": "r²SCAN+U (U = 1.7 eV on Mn and 2.5 eV on Fe)", "starting_structure": "a measured one from the Crystallography Open Database"}, "values": {"band_gap_by_ACBN0_in_eV": 1.4, "mean_U_of_the_most_electronegative_anion's_p_shell_by_ACBN0_in_eV": 5.5}, "notes_on_the_results": {"notes": ["Band gap: those U's give 1.40 eV (Quantum ESPRESSO, which checks it, gives 1.39 eV). In plain PBEsol, on the same structure, there is no gap.", "Moments in those shells, with the ground state's in atomic spheres after them: Fe 3d 3.98 (3.99) and Mn 3d 4.39 (3.93) μB."]}, "run_times": {"this_calculation": ["Octopus, PBEsol ACBN0 self-consistent DFT+U ground state with a second run without U (14 atoms, 4×4×4 k-mesh, 36×36×36 real-space grid, spin-polarised): 2.5 h on 32 vCPUs (Intel Xeon)."]}}